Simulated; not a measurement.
{"formula": "SnGeMoO6", "space_group": "P4_2nm", "property": "a calculation that gave no result", "of": {"calculation": "magnetocrystalline anisotropy", "settings": {"functional": "r2SCAN", "self-consistent": false}}, "method": {"name": "magnetocrystalline anisotropy, for the crystal as relaxed in r²SCAN", "program": "dft"}, "notes": ["The remaining notes are on the crystal's structure and ground state.", "r²SCAN can choose the wrong magnetic order, or give one to a crystal that really has none."], "caution": "The crystal's structure or ground state is in some doubt; see the notes after the results.", "structure": {"cell": {"a": 4.611, "c": 9.27}, "sites": [["Sn", "2a", 0, 0, 0], ["Ge", "2a", 0, 0, 0.3343], ["Mo", "2a", 0, 0, 0.6681], ["O", "4c", 0.1869, 0.1869, 0.4921], ["O", "4c", 0.1931, 0.1931, 0.177], ["O", "4c", 0.2079, 0.2079, 0.832]], "relaxed_in": "r²SCAN", "starting_structure": "a calculated one from the Alexandria database"}, "ground_state": {"method": "r²SCAN", "program": "dft", "energy_above_hull_meV_per_atom": 84, "magnetic_order": "antiferromagnetic"}, "notes_on_the_results": {"notes": ["The anisotropy is not settled, since second variation couldn't be solved, and self-consistent runs alone aren't made for an order of so low a symmetry. The finest k-mesh has 54 points, with a smearing of 0.05 eV.", "The remaining notes are on the crystal's structure and ground state.", "In its magnetic order, a distortion strains the crystal by up to 0.6% and shifts atoms by up to 0.02 Å, which is averaged out in the structure that is given.", "Without a U, the gap in r²SCAN of a compound with moments on an open d shell can be several times too narrow."]}, "run_times": {"this_calculation": ["r²SCAN single point with force-theorem magnetic anisotropy, stopped by an error (36 atoms, 54 k-points, spin-polarised): 2.4 min on 16 vCPUs (AMD EPYC).", "r²SCAN single point (36 atoms, 54 k-points, spin-polarised): 50 s on 16 vCPUs (AMD EPYC).", "pymatgen, Ewald sums of magnetic dipoles: 1 s on 4 vCPUs (Intel Xeon).", "Together these used 52 vCPU-minutes."]}}